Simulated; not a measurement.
{"formula": "Al2CTe", "space_group": "I-42d", "property": "Raman spectrum", "method": {"name": "harmonic modes at Γ, from force constants, Born charges and Raman tensors by perturbation theory in r²SCAN, with Placzek's formula for a powder's areas at 532 nm and 300 K, off resonance", "program": "The DFT code, with our own scripts for the modes, their symmetries and their areas", "known_error": "In our tests on 40 insulators, half of 110 measured Raman lines were met within 1.4%, and nine in ten within 7%; the line of largest area was the one that is measured strongest in 8 of 10 crystals (whose spectra we took from memory), and no efficiency was set against a measured one."}, "notes": ["Strongest means of largest area. Widths aren't calculated, and a narrow line may stand taller.", "Only a few kinds of bond are examined in naming a mode's motion, so it may also stretch others.", "Stability away from Γ wasn't calculated.", "The values leave out spin–orbit coupling.", "The remaining notes are on the crystal's structure and ground state.", "With spin–orbit coupling a gap in r²SCAN is usually too narrow, so it needn't be nearer the real one than the gap without."], "caution": "Some of these results are doubtful; see the notes after them.", "structure": {"cell": {"a": 5.453, "c": 10.042}, "sites": [["Al", "8d", 0.1352, 0.25, 0.125], ["C", "4a", 0, 0, 0], ["Te", "4b", 0, 0, 0.5]], "relaxed_in": "r²SCAN", "starting_structure": "a calculated one from the Alexandria database"}, "values": {"lines_allowed_by_symmetry": 13, "strongest_line_cm-1": 316, "strongest_line_percent_of_area": 43, "strongest_line_efficiency_1e-9_per_cm_per_sr": 1200, "total_efficiency_1e-9_per_cm_per_sr": 2900, "lines": [{"frequency_cm-1": 120, "symmetry": "E", "area_percent_of_strongest": 10, "kinetic_energy_and_motion": "Te 83%, Al 17%"}, {"frequency_cm-1": 132, "symmetry": "B1", "area_percent_of_strongest": 11, "kinetic_energy_and_motion": "Te 96%"}, {"frequency_cm-1": 184, "symmetry": "B2", "area_percent_of_strongest": "<1", "kinetic_energy_and_motion": "Al 53%, Te 33%"}, {"frequency_cm-1": 214, "symmetry": "E", "area_percent_of_strongest": 3, "kinetic_energy_and_motion": "Al 58%, Te 29%"}, {"frequency_cm-1": 225, "symmetry": "E", "area_percent_of_strongest": 26, "kinetic_energy_and_motion": "Al 80%, Te 20%"}, {"frequency_cm-1": 291, "symmetry": "E", "area_percent_of_strongest": "<1", "kinetic_energy_and_motion": "Al 86%"}, {"frequency_cm-1": 300, "symmetry": "B1", "area_percent_of_strongest": 34, "kinetic_energy_and_motion": "Al 94%"}, {"frequency_cm-1": 316, "symmetry": "A1", "area_percent_of_strongest": 100, "kinetic_energy_and_motion": "Al 100%"}, {"frequency_cm-1": 323, "symmetry": "B2", "area_percent_of_strongest": 7, "kinetic_energy_and_motion": "Al 94%"}, {"frequency_cm-1": 582, "symmetry": "E", "area_percent_of_strongest": 28, "kinetic_energy_and_motion": "C 94%; stretches Al–C"}, {"frequency_cm-1": 652, "symmetry": "B1", "area_percent_of_strongest": 9, "kinetic_energy_and_motion": "C 98%; stretches Al–C"}, {"frequency_cm-1": 662, "symmetry": "E", "area_percent_of_strongest": "<1", "kinetic_energy_and_motion": "C 75%, Al 25%; stretches Al–C"}, {"frequency_cm-1": 713, "symmetry": "B2", "area_percent_of_strongest": 1, "kinetic_energy_and_motion": "C 75%, Al 25%; stretches Al–C"}], "optical_modes_by_where_symmetry_allows_them": {"Raman": "A1 + 3B1", "Raman and infrared": "3B2 + 6E", "neither Raman nor infrared": "2A2"}, "mean_electronic_permittivity": 8.37}, "ground_state": {"method": "r²SCAN", "program": "dft", "energy_above_hull_meV_per_atom": 103, "magnetic_order": "none"}, "notes_on_the_results": {"notes": ["In the vibration at 316 cm⁻¹, with the largest move of an atom taken as 0.1 Å, the first-order changes of length include +0.04 Å for Al–C (1.99 Å long) and −0.07 Å for Al–Te (2.72 Å long).", "With a least direct gap of only 1.08 eV in r²SCAN, the Raman strengths are rough, and in our test a gap of 1.2 eV gave ZnO the wrong strongest line. They grow fast as a gap narrows, so any error in the gap shows in them, and a laser of 2.33 eV that is near the real gap, or above it, gives other strengths, by resonance.", "Polar modes are given at their transverse frequencies, with only the Raman area that is scattered within about 15 cm⁻¹ of those. Their longitudinal and oblique waves scatter at other frequencies, up to 775 cm⁻¹, and are left out of the lines, the total and the shares.", "The remaining notes are on the crystal's structure and ground state.", "Without spin–orbit coupling, a narrow gap in r²SCAN of a compound of Sb, Te, Hg or Tl can be too wide as well as too narrow."]}, "run_times": {"this_property": ["r²SCAN DFPT Γ-point phonons, permittivity and Born charges with their ground state (8 atoms, 147 k-points, 8×8×8 k-mesh for the density and further k-points of its own for the field's response): 32 s on 16 vCPUs (AMD EPYC).", "r²SCAN DFPT Raman tensors and χ⁽²⁾ with their ground state (8 atoms, 5×5×5 k-mesh, 9×9×9 k-mesh for the density and further k-points of its own for the field's response): 2.5 min on 16 vCPUs (AMD EPYC).", "Together these used 48 vCPU-minutes."]}}